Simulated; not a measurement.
{"formula": "Ba2Sr5Sb3O2", "space_group": "I4/mmm", "property": "orbital make-up of the electronic states", "method": {"name": "r²SCAN+rVV10, with Löwdin's projections of the states", "program": "our DFT code", "known_error": "In our tests on 61 crystals, our DFT code and VASP agreed within 0.05 eV on a centre and 1 point on a share nine times in ten, but another choice of orbitals often changes a share by 10 to 60% of itself, and typically moves a centre by 0.1 eV, or by 0.3 for an early metal's d and 0.7 for a metal's p."}, "notes": ["Our DFT code projects the states on free atoms' orbitals, made orthogonal by Löwdin's method, and our own script averages over energy, so counts and shares are approximate.", "A shell's centre is the mean energy of the middle 80% of its filled states, over all its element's atoms, and its marks are the means around their 10% and 90% points. Its count includes its share of the bonds, so a formally empty shell has one too.", "What a shell has below the lowest energy that is counted, as in the 2s bands of N, O and F, is left out, so its count can be short.", "Energies are from the Fermi level, and states are counted down to −12 eV, or −17 for Ba 5p and Sb 5s. A shell may have gaps between its marks, so its centre is a mean and needn't be a level. Weight in a distant band can pull a mark far out, and the centre too.", "Densities of states are of both spins, and are converged to about 5%, except beside narrow peaks and in dips. Those at the Fermi level are averaged over about 0.1 eV, so beside a steep edge they take in its tail.", "The rest of the states lies in shells that aren't named, such as most elements' outer s, or in no orbital, as between the atoms. Most metals' empty p shells aren't projected on, so their neighbours' counts and shares take in part of that weight.", "The empty d shells of Ba and Sr are projected on for the shares, and not for the counts.", "The d shells of Ba and Sr are wide enough to take in part of the neighbours' states, so their weight at the Fermi level can be too high.", "These states are calculated without spin–orbit coupling, which would split Ba 5p and Sb 5p."], "caution": "The crystal's structure or ground state is in some doubt; see the notes after the results.", "values": {"filled_shells": {"Ba 5p": {"electrons_per_atom": 6.0, "centre_eV": -14.8, "lower_mark_eV": -15.0, "upper_mark_eV": -14.7}, "Sb 5s": {"electrons_per_atom": 1.8, "centre_eV": -9.68, "lower_mark_eV": -10.1, "upper_mark_eV": -9.5}, "Sb 5p": {"electrons_per_atom": 4.9, "centre_eV": -2.85, "lower_mark_eV": -3.7, "upper_mark_eV": -2.3}, "O 2p": {"electrons_per_atom": 5.4, "centre_eV": -4.91, "lower_mark_eV": -5.5, "upper_mark_eV": -4.3}}, "states_at_the_fermi_level_per_eV_per_atom": 0.4, "mean_states_per_eV_per_atom_in_ranges_from_the_fermi_level": {"−1.5 to 0 eV": 0.054, "−0.3 to 0 eV": 0.23, "0 to 0.3 eV": 0.36, "0 to 1.5 eV": 0.77}, "shares_at_the_fermi_level_percent": {"Ba 5d": 62, "Sr 4d": 25, "Sb 5p": 3, "O 2p": 1, "Sb 5s": 1, "the rest": 9}, "states_at_the_fermi_level_per_eV_per_atom_of_its_element": {"Ba 5d": 1.49, "Sr 4d": 0.25, "Sb 5s": 0.008, "Sb 5p": 0.051, "O 2p": 0.014}}, "structure": {"cell": {"a": 5.034, "c": 28.568}, "sites": [["Ba", "4e", 0, 0, 0.2032], ["Sr", "2a", 0, 0, 0], ["Sr", "8g", 0, 0.5, 0.094], ["Sb", "2b", 0, 0, 0.5], ["Sb", "4e", 0, 0, 0.3272], ["O", "4e", 0, 0, 0.0862]], "relaxed_in": "r²SCAN+rVV10", "starting_structure": "a calculated one from the Alexandria database"}, "ground_state": {"method": "r²SCAN+rVV10", "program": "our DFT code", "energy_above_hull_meV_per_atom": 32, "magnetic_order": "ferromagnetic", "kind_of_order_is_decided_in_this_method": false}, "notes_on_the_results": {"notes": ["Within 1.5 eV of the Fermi level the density of states, per eV and atom and averaged over about 0.1 eV, is highest (1.31) at +1.05 eV. Unaveraged, it is under 0.002, as in a gap or a very light band, from about −1.78 to −0.78 eV.", "The remaining notes are on the crystal's structure and ground state.", "The magnetic order is undecided, since no order with opposed spins was tried. DFT often gives a metal weak moments that the real one lacks, so this one's may not be real."]}, "run_times": {"this_property": ["Our DFT code, r²SCAN+rVV10 single point with density of states, 2 runs (12 atoms, 7×7×7 k-mesh, 13×13×13 k-mesh for the density of states, spin-polarised): 92 s to 1.9 min each on 16 vCPUs (AMD EPYC).", "Of these, the runs added for the analysis of the shells (methods run: r²SCAN+rVV10) used 25 vCPU-minutes.", "Of these, the runs added for the analysis of the Fermi level (methods run: r²SCAN+rVV10) used 30 vCPU-minutes.", "A calculation may also rest on runs that weren't added for it."]}}